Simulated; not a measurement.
{"formula": "Sn2SeS", "space_group": "Pmc2_1", "property": "Raman spectrum", "method": {"name": "harmonic modes at Γ, from force constants by displacements in r²SCAN+rVV10, and Born charges and Raman tensors by perturbation theory in r²SCAN, with Placzek's formula for a powder's areas at 532 nm and 300 K, off resonance", "program": "The DFT code, with our own scripts for the modes, their symmetries and their areas", "known_error": "In our tests on 40 insulators, half of 110 measured Raman lines were met within 1.4%, and nine in ten within 7%; the line of largest area was the one that is measured strongest in 8 of 10 crystals (whose spectra we took from memory), and no efficiency was set against a measured one."}, "notes": ["Strongest means of largest area. Widths aren't calculated, and a narrow line may stand taller.", "Only a few kinds of bond are examined in naming a mode's motion, so it may also stretch others.", "Stability away from Γ wasn't calculated.", "The values leave out spin–orbit coupling."], "caution": "Some of these results are doubtful; see the notes after them.", "structure": {"cell": {"a": 4.034, "b": 4.538, "c": 11.339}, "sites": [["Sn", "2a", 0, 0.1071, 0], ["Sn", "2b", 0.5, 0.3547, 0.2362], ["Se", "2a", 0, 0.2367, 0.7602], ["S", "2b", 0.5, 0.2631, 0.4642]], "relaxed_in": "r²SCAN+rVV10", "starting_structure": "a calculated one from the Materials Project"}, "values": {"lines_allowed_by_symmetry": 21, "strongest_line_cm-1": 156, "strongest_line_percent_of_area": 18, "strongest_line_efficiency_1e-9_per_cm_per_sr": 22000, "total_efficiency_1e-9_per_cm_per_sr": 120000, "lines": [{"frequency_cm-1": 38, "symmetry": "A1", "area_percent_of_strongest": null, "kinetic_energy_and_motion": "Sn 77%, Se 16%"}, {"frequency_cm-1": 41, "symmetry": "A2", "area_percent_of_strongest": null, "kinetic_energy_and_motion": "Sn 71%, Se 23%"}, {"frequency_cm-1": 56, "symmetry": "A2", "area_percent_of_strongest": "<1", "kinetic_energy_and_motion": "Sn 88%"}, {"frequency_cm-1": 57, "symmetry": "B2", "area_percent_of_strongest": 3, "kinetic_energy_and_motion": "Sn 75%"}, {"frequency_cm-1": 63, "symmetry": "B1", "area_percent_of_strongest": 61, "kinetic_energy_and_motion": "Sn 88%"}, {"frequency_cm-1": 66, "symmetry": "A1", "area_percent_of_strongest": 17, "kinetic_energy_and_motion": "Sn 79%, Se 18%"}, {"frequency_cm-1": 83, "symmetry": "A1", "area_percent_of_strongest": 53, "kinetic_energy_and_motion": "Sn 74%, Se 15%"}, {"frequency_cm-1": 84, "symmetry": "B2", "area_percent_of_strongest": 5, "kinetic_energy_and_motion": "Sn 81%"}, {"frequency_cm-1": 88, "symmetry": "B2", "area_percent_of_strongest": 4, "kinetic_energy_and_motion": "Sn 71%, Se 22%"}, {"frequency_cm-1": 130, "symmetry": "B1", "area_percent_of_strongest": 23, "kinetic_energy_and_motion": "Se 61%, Sn 36%; stretches Sn–Se"}, {"frequency_cm-1": 131, "symmetry": "A1", "area_percent_of_strongest": 80, "kinetic_energy_and_motion": "Se 61%, Sn 37%; stretches Sn–Se"}, {"frequency_cm-1": 134, "symmetry": "A2", "area_percent_of_strongest": 87, "kinetic_energy_and_motion": "Se 68%, Sn 32%; stretches Sn–Se"}, {"frequency_cm-1": 151, "symmetry": "B2", "area_percent_of_strongest": 31, "kinetic_energy_and_motion": "Se 54%, Sn 45%; stretches Sn–Se"}, {"frequency_cm-1": 156, "symmetry": "A1", "area_percent_of_strongest": 100, "kinetic_energy_and_motion": "Se 64%, Sn 36%; stretches Sn–Se"}, {"frequency_cm-1": 162, "symmetry": "B2", "area_percent_of_strongest": 13, "kinetic_energy_and_motion": "Se 67%, Sn 26%; stretches Sn–Se"}, {"frequency_cm-1": 190, "symmetry": "A2", "area_percent_of_strongest": 18, "kinetic_energy_and_motion": "S 89%; stretches Sn–S"}, {"frequency_cm-1": 192, "symmetry": "B1", "area_percent_of_strongest": 4, "kinetic_energy_and_motion": "S 84%; stretches Sn–S"}, {"frequency_cm-1": 212, "symmetry": "A1", "area_percent_of_strongest": 46, "kinetic_energy_and_motion": "S 81%, Sn 18%; stretches Sn–S"}, {"frequency_cm-1": 219, "symmetry": "B2", "area_percent_of_strongest": 9, "kinetic_energy_and_motion": "S 80%, Sn 17%; stretches Sn–S"}, {"frequency_cm-1": 234, "symmetry": "A1", "area_percent_of_strongest": 3, "kinetic_energy_and_motion": "S 88%; stretches Sn–S"}, {"frequency_cm-1": 272, "symmetry": "B2", "area_percent_of_strongest": 1, "kinetic_energy_and_motion": "S 81%, Sn 16%; stretches Sn–S"}], "optical_modes_by_where_symmetry_allows_them": {"Raman": "4A2", "Raman and infrared": "7A1 + 3B1 + 7B2"}, "mean_electronic_permittivity": 13.86}, "ground_state": {"method": "r²SCAN+rVV10", "program": "dft", "energy_above_hull_meV_per_atom": 5, "magnetic_order": "none"}, "notes_on_the_results": {"notes": ["Its lines under 50 cm⁻¹ aren't counted among the strongest, in the shares or in the efficiencies. They lie close to the laser's own line, and their areas go nearly as the inverse square of an unsure frequency. As calculated, and in percent of the strongest line above 50 cm⁻¹, those areas are 73 at 38 and 22 at 41 cm⁻¹.", "The line at 134 cm⁻¹ is 87% as strong as the strongest, so a small error could make them change places.", "In the vibration at 156 cm⁻¹, with the largest move of an atom taken as 0.1 Å, the first-order changes of length include −0.02 to +0.11 Å for Sn–Se (2.75 to 2.78 Å long, and changing most at 2.75).", "For the three strongest lines above 50 cm⁻¹, the sites with at least 15% of the kinetic energy are: Se (64%) and Sn2 (34%) in the A1 line at 156 cm⁻¹; Se (68%) and Sn2 (30%) in the A2 line at 134 cm⁻¹; Se (61%) and Sn1 (37%) in the A1 line at 131 cm⁻¹. An element's sites are numbered in the structure's order.", "With a least direct gap of only 1.18 eV in r²SCAN+rVV10, the Raman strengths are rough, and in our test a gap of 1.2 eV gave ZnO the wrong strongest line. They grow fast as a gap narrows, so any error in the gap shows in them, and a laser of 2.33 eV that is near the real gap, or above it, gives other strengths, by resonance.", "Polar modes are given at their transverse frequencies, with only the Raman area that is scattered within about 15 cm⁻¹ of those. Their longitudinal and oblique waves scatter at other frequencies, up to 279 cm⁻¹, and are left out of the lines, the total and the shares.", "The remaining notes are on the crystal's structure and ground state.", "At its size, the gap in r²SCAN+rVV10 is typically 20 to 40% too narrow, by our tests, and can be under half the real one."]}, "run_times": {"this_property": ["r²SCAN+rVV10 finite-difference Γ-point phonons with their ground state (8 atoms, 100 k-points): 1.8 min on 4 vCPUs (AMD EPYC 9R45).", "r²SCAN DFPT permittivity and Born charges with their ground state (8 atoms, 100 k-points, 440-point k-mesh for the density and further k-points of its own for the field's response): 4.7 min on 4 vCPUs (AMD EPYC).", "r²SCAN DFPT Raman tensors and χ⁽²⁾ with their ground state (8 atoms, 60 k-points, 780-point k-mesh for the density and further k-points of its own for the field's response): 21 min on 16 vCPUs (Intel Xeon).", "Together these used 6.1 vCPU-hours."]}}